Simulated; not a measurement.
{"formula": "Fe2Co", "space_group": "P-1", "property": "magnetic ground state among collinear orders", "method": {"name": "r²SCAN", "program": "dft", "known_error": "On metals of V to Ni other than oxides and halides in our tests, it told rightly whether a magnet has a net moment or is an antiferromagnet in 82 of 96, made strong magnets' net moments 14% too large on average, and gave moments to 13 of 22 that have no magnetic order. Its competing phases and elements may have used any of our builds. Put on one zero, their energies agreed within 0.13 meV per atom in nine of ten, but about one magnetic run in fifty ended in another state."}, "notes": ["The moments are spins alone, and a site's is that within a sphere whose radius is about 0.4 of its atom's shortest bond.", "A label such as Fe1 counts that element's sites, in the structure's order.", "Moments that are too large can reverse the polarisation's sign, as they do in iron.", "r²SCAN puts the magnetic metals Cr, Fe and Co too low in energy beside many of their compounds, so one that has been made can seem unstable, most of all where that element is among its competing phases.", "In our tests r²SCAN made most magnetic metals' net moments too large, a few by over half. A weak moment can be several times too large, and even a large one may not be real."], "caution": "Some of these results are doubtful; see the notes after them.", "values": {"magnetic_order": "ferromagnetic", "kind_of_order_is_decided_in_this_method": true, "net_moment_μB_per_formula_unit": 7.25, "magnetisation_T": 2.46, "site_moments_μB": {"Fe1": 2.8, "Fe2": 2.8, "Fe3": 2.84, "Co": 2.02}, "spin_polarisation_at_fermi_level_percent": -28, "list_of_orders": [{"order": "parallel spins", "energy_meV_per_magnetic_atom": 0}, {"order": "spins opposed in all of the Co–Fe3 pairs at 2.44 Å, none of the Fe1–Fe2 pairs at 2.46 Å, none of the Co–Fe3 pairs at 2.46 Å and none of the Fe2–Fe3 pairs at 2.46 Å", "energy_meV_per_magnetic_atom": 169}, {"order": "spins opposed in none of the Co–Fe3 pairs at 2.44 Å, all of the Fe1–Fe2 pairs at 2.46 Å, none of the Co–Fe3 pairs at 2.46 Å and none of the Fe2–Fe3 pairs at 2.46 Å", "energy_meV_per_magnetic_atom": 237}, {"order": "Co opposed to Fe (spins opposed in all of the Co–Fe3 pairs at 2.44 Å, none of the Fe1–Fe2 pairs at 2.46 Å, all of the Co–Fe3 pairs at 2.46 Å and none of the Fe2–Fe3 pairs at 2.46 Å) (1.3 μB on Co)", "energy_meV_per_magnetic_atom": 384}]}, "measured": ["Measured on Fe2Co (phase not stated): saturation magnetisation 2.43 T (298 K, saturation induction, approximate composition)."], "structure": {"cell": {"a": 2.464, "b": 4.702, "c": 6.181, "alpha": 78.01, "beta": 82.31, "gamma": 79.9}, "sites": [["Fe", "1a", 0, 0, 0], ["Fe", "1e", 0.5, 0.5, 0], ["Fe", "2i", 0.1715, 0.168, 0.3351], ["Co", "2i", 0.3331, 0.3329, 0.6661]], "relaxed_in": "r²SCAN", "starting_structure": "a calculated one from the Alexandria database"}, "ground_state": {"method": "r²SCAN", "program": "dft", "energy_above_hull_meV_per_atom": 51}, "notes_on_the_results": {"notes": ["By their coarse meshes of k-points, the list's energies can be several meV off.", "The polarisation is averaged over about 0.1 eV, and is negative since it favours the minority spin.", "Another structure of this formula, one from Alexandria in space group Cmmm, lies 50 meV per atom below the crystal.", "This is the lowest state found from 33 collinear starts. The list's distances and energies, per Fe or Co atom, are from rougher runs with fewer k-points, on the structure relaxed from parallel spins. With the two compared states relaxed and with the full k-points, the best other state lies 159 meV per Fe or Co atom higher. The list leaves out further states, from +239 up."]}}